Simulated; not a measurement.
{"formula": "LiSr3Be3(BO3)3F4", "space_group": "R3m", "property": "second-order optical susceptibility", "method": {"name": "r²SCAN perturbation theory to third order, for the electrons at low frequency with the ions held", "program": "The DFT code, with our own scripts for the figures over directions", "known_error": "In our tests on 17 crystals with gaps over 1.5 eV in r²SCAN, a main entry was typically 15% from the one measured with infrared light and at worst 3 times it, in NaNO₂, and small entries were far rougher."}, "notes": ["The response has local fields but no excitons, and keeps r²SCAN's own gap, which is about 5.7 eV on its k-mesh, though a mesh can miss the band edges.", "d is half of χ⁽²⁾, in Voigt's notation with x along a and z along c. Symmetry, and Kleinman's at low frequency, gives the entries that aren't listed, and all change sign in the inverted crystal.", "A powder's d is Kurtz and Perry's root mean square over orientations, which ignores phase matching. The largest d is a size, without its sign.", "Miller's ratio is the powder's d over the cube of the mean linear susceptibility.", "A direction in square brackets is a lattice vector's.", "The remaining notes are on the crystal's structure and ground state.", "The gap in r²SCAN is typically 20 to 30% too narrow, by our tests."], "structure": {"cell": {"a": 10.45, "c": 8.321}, "sites": [["Li", "3a", 0, 0, -0.0008], ["Sr", "9b", 0.1329, 0.8671, 0.7229], ["Be", "9b", 0.2427, 0.7573, 0.0248], ["B", "9b", 0.1569, 0.8431, 0.2509], ["O", "9b", 0.2315, 0.7685, 0.2139], ["O", "18c", 0.0066, 0.2449, 0.2705], ["F", "3a", 0, 0, 0.3261], ["F", "9b", 0.2449, 0.7551, 0.562]], "relaxed_in": "r²SCAN", "starting_structure": "a calculated one from the Materials Cloud three-dimensional crystals database, as copied in the data set Massive Atomic Diversity"}, "values": {"powder_d_pm_per_V": 0.8, "largest_d_with_pump_and_harmonic_polarised_alike_pm_per_V": 1.13, "light_polarised_for_that_d": "along [1 −1 0]", "d_pm_per_V": {"d22": 1.12, "d33": 0.46, "d31": -0.04}, "refractive_indices_for_light_polarised": {"across c": 1.599, "along c": 1.543}, "miller_ratio_pm_per_V": 0.237}, "ground_state": {"method": "r²SCAN", "program": "dft", "energy_above_hull_meV_per_atom": 50, "magnetic_order": "none"}, "run_times": {"this_property": ["r²SCAN DFPT Raman tensors and χ⁽²⁾ with their ground state (23 atoms, 3×3×3 k-mesh, further k-points of its own for the field's response): 36 s on 16 vCPUs (AMD EPYC)."]}}